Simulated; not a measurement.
{"formula": "PbBi2Se2S2", "space_group": "R-3m", "property": "refractive index and optical absorption", "method": {"name": "r²SCAN with spin–orbit coupling, by independent particles, with the shift that would give HSE06's gap without the coupling, and without excitons, local fields or phonons", "program": "dft"}, "notes": ["Optical spectrum by independent particles, in the DFT code with r²SCAN and spin–orbit coupling, on the structure that r²SCAN+rVV10 relaxed, without excitons, local fields or phonons. Each transition is smeared by 0.1 eV, which limits how well an onset is placed.", "The remaining notes are on the crystal's structure and ground state.", "The ground state's two gaps alone don't show whether spin–orbit coupling has inverted the bands.", "Without spin–orbit coupling, the gap in r²SCAN+rVV10 of a compound of Pb, Bi or Po can be far wider than the real one, as it is in PbTe and Bi₂Te₃.", "With spin–orbit coupling a gap in r²SCAN+rVV10 is usually too narrow, unless the bands are inverted, so it needn't be nearer the real one than the gap without."], "caution": "Some of these results are doubtful; see the notes after them.", "structure": {"cell": {"a": 4.122, "c": 39.239}, "sites": [["Pb", "3a", 0, 0, 0], ["Bi", "6c", 0, 0, 0.4243], ["Se", "6c", 0, 0, 0.1306], ["S", "6c", 0, 0, 0.2887]], "relaxed_in": "r²SCAN+rVV10", "starting_structure": "a guess, made by putting other elements into another crystal's structure, and relaxing or resizing it with learned potentials"}, "values": {"refractive_index_at_589_nm": null, "onset_of_direct_absorption_at_1_per_μm_eV": null}, "ground_state": {"method": "r²SCAN+rVV10", "program": "dft", "energy_above_hull_meV_per_atom": 1, "magnetic_order": "none"}, "notes_on_the_results": {"notes": ["Since the unshifted direct gap with the coupling is so narrow, none of the figures in these notes is given as a value.", "Every transition is moved up by 0.18 eV, which without the coupling would make the least direct gap 0.87 eV, as in HSE06. The coupling narrows r²SCAN's least direct gap by 0.58 eV, to 0.10 eV, which the shift makes 0.28 eV. It narrows r²SCAN's band gap by 0.58 eV, and the same change turns the 0.87 eV in HSE06 into 0.28 eV.", "Averaged over polarisations, absorption reaches 1 per μm (10⁴ cm⁻¹) at 0.54 eV, which is 0.26 eV above the band gap of 0.28 eV, and 10 per μm at 1.34 eV. At 589 nm (2.10 eV) it is 36 per μm.", "Some polarisation reaches 1 per μm at 0.44 eV, and at 0.75 eV all of them do, a spread of 0.31 eV. By axis, it is first reached at 0.44 eV across c and 0.75 eV along c.", "Up to 7 eV, the mean ε₂, smoothed by 0.1 eV, has a peak of 26 at 3.1 eV.", "With the ions held, the mean permittivity is 18.55 in the static limit, for a long-wave index of 4.31 and a birefringence of 0.332. At 589 nm the mean refractive index is 4.58 (4.70 across c and 4.38 along c), with a birefringence of 0.320. That photon's energy lies above the direct gap, so the index there is the real part of a complex one, and can change fast with the wavelength. The mean index rises by 0.0669 from 656 to 486 nm, for an Abbe number of 53.4, which doesn't count, since the crystal absorbs at or near those wavelengths.", "Sunlight (AM1.5G) offers 69.0 mA/cm² above the band gap of 0.28 eV, of which a film 500 nm thick on a mirror, with no reflection at its front, absorbs 62.9. With only the radiative loss of a perfect absorber with that gap, the film's efficiency would be 3.9%.", "Without the coupling, by the same functional and shift, absorption would reach 1 per μm at 1.41 eV, which is 0.54 eV above its band gap of 0.87 eV; the spread between polarisations would be 0.19 eV; at 589 nm the absorption would be 12 per μm and the index 4.87; the film's efficiency would be 19.4%.", "Local fields would lower the index and the absorption most for light polarised perpendicular to its layers. The shift exceeds the unshifted direct gap with the coupling, so the strength of the absorption near the edge is uncertain. With the coupling the unshifted direct gap is under 0.15 eV. In this sum one k-point at so narrow a gap stands for its whole cell of the mesh, or is missed, so the absorption near the edge and the permittivity can be out several times over."], "on_the_method": {"known_error": "Our tests don't cover a spectrum that fails its checks."}}, "run_times": {"this_property": ["r²SCAN single point, 2 runs (7 atoms): 5 s (256 k-points) and 6 s (64 k-points) on 4 vCPUs.", "r²SCAN single point with band energies, 2 runs (7 atoms, 64 k-points): 4 s (bands at 3 k-points) and 11 s (bands at 49 k-points) on 4 vCPUs.", "HSE06 single point with band energies (7 atoms, 100 k-points, bands at 3 k-points): 27 s on 16 vCPUs (AMD EPYC).", "r²SCAN+SOC single point with band energies (7 atoms, 64 k-points, with a search for the band edges over many further k-points): 8 s on 16 vCPUs (AMD EPYC).", "r²SCAN+SOC ground state and band symmetries (7 atoms, 6×6×6 k-mesh): 22 s on 16 vCPUs (AMD EPYC).", "r²SCAN+SOC single point with independent-particle optics (7 atoms, 256 k-points, 6,912-point k-mesh for the optics, 158 bands): 4.7 min on 16 vCPUs (AMD EPYC).", "r²SCAN single point with independent-particle optics (7 atoms, 256 k-points, 6,912-point k-mesh for the optics, 79 bands): 38 s on 16 vCPUs (AMD EPYC).", "r²SCAN single point with independent-particle optics (7 atoms, 100 k-points, 79 bands, k·p interpolation between the k-points): 17 s on 4 vCPUs (AMD EPYC).", "Together these used 1.7 vCPU-hours."]}}